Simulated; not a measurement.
{"series": "Sb on Ga's site in different crystals, at a charge of +1, as a scatterer of heat", "what_changes": "the host, in order of its own conductivity", "about": "These values are gathered from the members' own records, and the series may have further members that aren't given here. A pair of members is compared in the methods that have both. The methods disagree on it if two put it in opposite orders, each by more than any stated margin, and it's otherwise too close to tell if one is within that margin. Signs are counted likewise. A percentage is null where the mean size is within the margin. Agreement between methods doesn't show that they're right.", "quantities": [{"quantity": "the thermal resistivity that 1e20 defects per cm³ add at 300 K, in m K/kW", "methods_and_checks": ["Each value is from VASP's force constants in that method, our T-matrix for one defect, and phono3py's Boltzmann equation, with our own sum over the three lowest branches. HSE06 and PBEsol take part of their force constants from r²SCAN, so the three aren't independent. Scattering by free carriers is left out, and for dopants that give them the measured added resistivity is typically four times r²SCAN's. For other impurities r²SCAN's is typically off by a factor of 1.6, either way. Both missed our pass mark of 1.5. Defects nearly always lower the conductivity, so the tally of signs says little here."], "members": [{"member": "GaAs", "note": "It's rough in HSE06, for a reason that its own record gives.", "r²SCAN": 25.8, "HSE06": 24.8, "PBEsol": 23.8}, {"member": "GaN", "r²SCAN": 10.8, "PBEsol": 8.28}], "agreement": {"all methods": {"on_each_member's_sign": {"agree": 2, "disagree": 0}, "on_each_pair's_order": {"agree": 1, "disagree": 0}}, "PBEsol against r²SCAN": {"on_each_member's_sign": {"agree": 2, "disagree": 0}, "on_each_pair's_order": {"agree": 1, "disagree": 0}, "mean_difference": -2.26, "mean_absolute_difference_as_percent_of_the_mean_size": 12.3, "mean_absolute_difference_in_changes_between_members_as_percent_of_their_mean_size": 3.5}}}, {"quantity": "the fall in the conductivity, as a mean over directions, at 300 K with 1e20 defects per cm³, in per cent", "methods_and_checks": ["Each value is from VASP's force constants in that method, our T-matrix for one defect, and phono3py's Boltzmann equation, with our own sum over the three lowest branches. HSE06 and PBEsol take part of their force constants from r²SCAN, so the three aren't independent. Scattering by free carriers is left out, and for dopants that give them the measured added resistivity is typically four times r²SCAN's. For other impurities r²SCAN's is typically off by a factor of 1.6, either way. Both missed our pass mark of 1.5. Defects nearly always lower the conductivity, so the tally of signs says little here."], "members": [{"member": "GaAs", "note": "It's rough in HSE06, for a reason that its own record gives.", "r²SCAN": 52.7, "HSE06": 53.8, "PBEsol": 46.8}, {"member": "GaN", "r²SCAN": 71.9, "PBEsol": 64.6}], "agreement": {"margin": 1.0, "all methods": {"on_each_member's_sign": {"agree": 2, "disagree": 0}, "on_each_pair's_order": {"agree": 1, "disagree": 0}}, "PBEsol against r²SCAN": {"on_each_member's_sign": {"agree": 2, "disagree": 0}, "on_each_pair's_order": {"agree": 1, "disagree": 0}, "mean_difference": -6.6, "mean_absolute_difference_as_percent_of_the_mean_size": 10.6, "mean_absolute_difference_in_changes_between_members_as_percent_of_their_mean_size": 7.3}}}, {"quantity": "the guest's mean stiffness against being moved alone, as a change in per cent from that of the atom that it replaces", "methods_and_checks": ["Each value is from VASP's force constants in that method, our T-matrix for one defect, and phono3py's Boltzmann equation, with our own sum over the three lowest branches. HSE06 and PBEsol take part of their force constants from r²SCAN, so the three aren't independent. Scattering by free carriers is left out, and for dopants that give them the measured added resistivity is typically four times r²SCAN's. For other impurities r²SCAN's is typically off by a factor of 1.6, either way. Both missed our pass mark of 1.5."], "members": [{"member": "GaAs", "note": "It's rough in HSE06, for a reason that its own record gives.", "r²SCAN": -2.0, "HSE06": 0.0, "PBEsol": -1.0}, {"member": "GaN", "r²SCAN": 13.0, "PBEsol": 17.0}], "agreement": {"margin": 2.0, "all methods": {"on_each_member's_sign": {"agree": 1, "disagree": 0, "too_close_to_tell": 1}, "on_each_pair's_order": {"agree": 1, "disagree": 0}}, "PBEsol against r²SCAN": {"on_each_member's_sign": {"agree": 1, "disagree": 0, "too_close_to_tell": 1}, "on_each_pair's_order": {"agree": 1, "disagree": 0}, "mean_difference": 2.5, "mean_absolute_difference_as_percent_of_the_mean_size": 33.3, "mean_absolute_difference_in_changes_between_members_as_percent_of_their_mean_size": 20.0}}}]}